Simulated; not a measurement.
{"formula": "Ba2AgCo3F12", "space_group": "C2/m", "property": "lattice thermal conductivity", "of": {"temperature_K": 300}, "method": {"name": "the phonons' Boltzmann equation by relaxation times, with three-phonon and isotope scattering but none by spins, and wave-like tunnelling between branches, on forces from r²SCAN+U", "program": "The DFT code and phono3py 4.13, with our own scripts for the force constants", "known_error": "In our tests near 300 K, some in PBEsol, crystals that were too anharmonic for this method or had imaginary modes came out at 0.3 to 4 times the measured value."}, "notes": ["The crystal is taken as perfectly ordered, and any mixing of its elements on one kind of site, as in a solid solution, would usually lower the conductivity, and greatly if their masses differ widely.", "The forces are those of the ferrimagnetic state that was calculated, at 0 K. Heat that the spins carry is left out, and so is their scattering of phonons. That scattering would lower the lattice's part, above all where the spins are disordered. In our test at 300 K, MnF₂, MnO and MnTe, and NiO and Fe₂O₃ with a U, came out at 0.7 to 1.4 times their measured conductivities, but Cr₂O₃ at 3.4 times.", "An element's sites are numbered in the order in which the structure lists them.", "Wavevectors q are in the reciprocal axes of the conventional cell.", "The remaining notes are on the crystal's structure and ground state.", "In our tests on five chlorides and bromides, the gap in r²SCAN with a U was up to 1.5 eV too narrow. We have tested no fluoride, whose gap may be several eV too narrow.", "r²SCAN+U can choose the wrong magnetic order, or give one to a crystal that really has none.", "With a U, an order of the d orbitals can distort a crystal far more than it really does."], "caution": "Some of these results are doubtful; see the notes after them.", "structure": {"cell": {"a": 12.172, "b": 7.33, "c": 6.726, "beta": 122.23}, "sites": [["Ag", "2a", 0, 0, 0], ["Ba", "4i", 0.3675, 0, 0.1563], ["Co", "2c", 0, 0, 0.5], ["Co", "4f", 0.25, 0.25, 0.5], ["F", "4i", 0.1578, 0, 0.7674], ["F", "4i", 0.3325, 0, 0.5492], ["F", "8j", 0.0534, 0.1959, 0.3715], ["F", "8j", 0.1883, 0.2183, 0.1546]], "relaxed_in": "r²SCAN+U (U = 2.3 eV on Co)", "starting_structure": "a calculated one from the Alexandria database"}, "values": {"conductivity_W_per_m_K": null}, "ground_state": {"method": "r²SCAN+U", "program": "dft", "energy_above_hull_meV_per_atom": 51, "magnetic_order": "ferrimagnetic", "kind_of_order_is_decided_in_this_method": false}, "notes_on_the_results": {"notes": ["Those differ slightly, which adds to the error of any difference between the runs, and can by itself fail a check.", "The conductivity isn't settled, since the fitted force constants give imaginary phonons, among them one of 8i cm⁻¹ at q = (1, 1/6, −1/2) (in the Brillouin zone of C2/m), with 61% of its kinetic energy on F (31% on F1 and 17% on F3), 21% on Ba and 14% on Co (13% on Co2), which may be the fit's error or a real instability.", "With the imaginary modes simply left out, phono3py gives 0.95 W/(m K) at 300 K, as a mean over directions, with principal values from 0.70 to 1.2. That is by relaxation times and tunnelling, and without four-phonon scattering. It may be far off, and counts as no value. In our test in DFT, five real crystals with modes of up to 110i cm⁻¹ came out at 0.3 to 1.9 times their measured conductivities.", "Its harmonic spectrum, by frozen waves, leaves it unsettled whether any mode is imaginary. The lowest came out at 11i cm⁻¹ at q = (1, 0, 1/2).", "The remaining notes are on the crystal's structure and ground state.", "The crystal's relaxation moved far from the starting structure.", "The crystal's relaxation began in space group R-3m with 18 atoms in the primitive cell, and didn't keep that symmetry.", "The magnetic order is undecided, since the lowest states are too close to rank with confidence."]}, "run_times": {"this_property": ["Drawing of randomly displaced supercells: 3 s on 4 vCPUs (Intel Xeon).", "r²SCAN+U single point, 81 runs (spin-polarised): from 24 s (54 atoms, 12 k-points) to 3.9 min (72 atoms, 12 k-points) on 16 vCPUs, summing to 2.4 h.", "r²SCAN+U single point (90 atoms, 12 k-points, spin-polarised): 9.7 min on 16 vCPUs (AMD EPYC).", "PBEsol+U single point, 4 runs (18 atoms, spin-polarised): from 11 s (24 k-points, light settings) to 44 s (48 k-points) on 4 vCPUs (Intel Xeon), summing to 89 s.", "PBEsol+U single point, 2 runs (18 atoms, spin-polarised): 16 s (192 k-points) and 31 s (162 k-points) on 16 vCPUs (Intel Xeon).", "PBEsol+U search for the lowest filling of the orbitals, 2 runs (18 atoms, 12 k-points, spin-polarised, light settings): 18 s to 2.9 min each on 4 vCPUs (Intel Xeon).", "PBEsol+U relaxation (18 atoms, 72 k-points, spin-polarised, 6 steps): 24 s on 16 vCPUs (Intel Xeon).", "PBEsol+U single point with band energies, 2 runs (18 atoms, 162 k-points, spin-polarised): 22 s (bands at 5 k-points) and 41 s (bands at 141 k-points) on 16 vCPUs (Intel Xeon).", "PBEsol+U DFPT permittivity and Born charges with their ground state (18 atoms, 162 k-points, further k-points of its own for the field's response, spin-polarised): 11 min on 16 vCPUs (Intel Xeon).", "phono3py, harmonic phonons, after a fit of force constants to given forces (18 atoms, 490 q-points): 1.9 min on 16 vCPUs (AMD EPYC).", "phono3py, phonon Boltzmann transport by relaxation times with three-phonon scattering, after a fit of force constants to given forces (18 atoms, 490 q-points): 5.8 min on 16 vCPUs (AMD EPYC).", "Together these used 46 vCPU-hours."]}}